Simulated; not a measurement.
{"material": "amorphous Si₆₁B₃₉ oxynitride with 32% N", "nominal_atomic_percent": {"B": 15.26, "N": 19.48, "O": 41.4, "Si": 23.87}, "how_its_cells_were_made": "The learned potential PET-MAD-S 1.6 cooled 6 melts of about 98 atoms (starting temperature 3800 to 4500 K) at 110 to 120 K/ps, with its pressure corrected to DFT's, to 45% of their starting temperature, and then to 300 K in a few ps. VASP, in r²SCAN+rVV10 without spin, then relaxed each glass's atoms and volume at 0 K. Springs kept the hot anions from pairing. So fast a quench leaves more disorder than a real glass has, and the composition may really crystallise or unmix.", "caution": "Some of these results are doubtful; see the notes after them.", "cell": "Number 3 of 6. One cell's values scatter about the glass's.", "atoms_in_the_cell": {"B": 15, "N": 19, "O": 40, "Si": 23}, "structure": {"method": "A learned potential's quench, last relaxed in r²SCAN+rVV10 by our DFT code.", "cubic_cell_side_angstrom": 10.492, "positions_angstrom": {"B": [[8.71, 4.35, 7.12], [5.79, 6.72, 1.59], [7.43, 5.29, 8.72], [7.19, 5.01, 2.43], [4.27, 6.23, 5.9], [0.01, 9.97, 3.08], [8.35, 9.79, 1.71], [1.38, 9.86, 5.09], [7.92, 6.7, 0.89], [5.25, 4.75, 7.99], [8.89, 3.49, 3.32], [2.29, 0.31, 7.26], [1.81, 1.28, 0.75], [2.58, 7.65, 9.9], [9.33, 2.5, 8.71]], "N": [[4.55, 6.3, 4.46], [9.18, 9.95, 2.65], [0.46, 0.15, 4.31], [3.15, 6.51, 9.16], [8.52, 3.0, 7.67], [3.06, 0.55, 0.6], [2.52, 10.48, 5.86], [7.51, 9.51, 0.64], [9.89, 9.18, 9.23], [5.23, 7.97, 2.02], [2.89, 8.83, 9.11], [5.8, 5.41, 2.26], [7.13, 0.23, 7.42], [9.81, 4.57, 3.7], [8.7, 1.06, 5.66], [8.2, 5.99, 2.08], [1.01, 10.4, 7.82], [3.24, 7.1, 6.45], [3.28, 0.99, 8.23]], "O": [[1.85, 7.58, 0.54], [4.91, 5.36, 6.79], [9.29, 1.16, 8.91], [7.86, 5.36, 7.42], [0.7, 5.51, 9.3], [10.12, 3.22, 9.53], [8.38, 5.11, 9.71], [5.12, 3.58, 4.2], [2.34, 3.78, 8.23], [5.11, 0.97, 5.1], [9.28, 2.2, 3.4], [1.29, 8.48, 5.01], [1.27, 5.69, 5.25], [4.33, 2.6, 1.63], [3.69, 2.78, 6.22], [7.61, 3.78, 2.88], [5.06, 8.45, 7.65], [5.09, 9.79, 10.08], [5.46, 0.18, 1.98], [1.01, 9.39, 2.31], [6.62, 6.88, 0.5], [1.76, 2.42, 1.53], [6.45, 2.75, 6.25], [8.92, 7.34, 0.21], [0.81, 7.52, 7.31], [7.39, 8.31, 8.65], [2.79, 4.4, 0.21], [10.29, 4.78, 1.09], [6.1, 5.33, 8.92], [7.08, 8.8, 5.95], [9.5, 9.09, 6.47], [3.29, 0.73, 3.31], [0.71, 0.84, 0.1], [4.37, 9.07, 4.43], [9.77, 4.73, 6.4], [3.16, 4.56, 2.78], [0.29, 6.91, 2.59], [2.77, 7.56, 2.95], [0.52, 2.81, 5.27], [4.83, 3.49, 8.4]], "Si": [[7.62, 1.78, 6.84], [3.83, 0.07, 4.71], [10.05, 1.57, 4.7], [3.65, 7.72, 8.0], [3.51, 2.7, 7.84], [8.4, 8.64, 9.86], [4.08, 1.02, 1.91], [4.64, 4.91, 3.44], [3.58, 10.34, 9.61], [9.96, 4.74, 10.02], [8.21, 10.0, 6.15], [6.52, 9.1, 7.5], [1.62, 7.15, 5.93], [2.26, 5.03, 9.31], [9.84, 5.64, 2.39], [5.09, 2.55, 5.42], [0.08, 0.25, 9.25], [0.21, 4.43, 5.13], [5.79, 9.4, 1.02], [1.47, 7.87, 2.08], [2.98, 3.53, 1.54], [0.07, 8.92, 7.66], [4.27, 7.77, 3.5]]}}, "density": {"method": "The volume that VASP's r²SCAN+rVV10 gave after the learned potential's quench.", "known_error": "It was 4% from the measured density (root mean square) in 45 oxide glasses and dense films.", "g_per_cm3": 2.46}, "thermal_conductivity": {"method": "Calculated by the harmonic theory of Allen and Feldman, in r²SCAN+rVV10 without spin, by our plane-wave PAW DFT code. That relaxed the cell's atoms again at its volume, to 0.003 eV/Å, and found its force constants by perturbation theory, at 500 eV and Γ. They were interpolated to 4×4×4 wavevectors, with the long-ranged forces of the Born charges. A mode's diffusivity sums its couplings to the others by the heat flux, and we gave that sum's delta function a Gaussian's standard deviation of 1.9 meV, which is four spacings of the lower half of the modes. The modes have Bose–Einstein statistics, and the structure is frozen at every temperature. Anharmonicity, the long free paths of sound waves, any electrons' heat and a film's interfaces are left out.", "known_error": "It usually reads low, and it failed its check on films. For about 55 bulk oxide glasses at room temperature, it gave a median 0.8 of the measured value, and 0.65 to 1.1 for eight in ten. About a quarter of those were measured as diffusivities, which we multiplied by our own heat capacities. For 19 oxide and nitride films the median was 0.8 too, but that range was 0.5 to 1.6, and it predicted the changes between one laboratory's films no better than assuming none. In–Zn and In–Ga–Zn oxides read 0.45 to 0.75, and no oxide of Hf or Zr could be checked. Other temperatures are nearly unchecked, and the cold values can be much lower still, as Si₃N₄'s was at 100 K.", "at_300_k_w_per_m_k": 0.966, "along_x_y_and_z_at_300_k_w_per_m_k": [0.952, 0.983, 0.964], "by_temperature_w_per_m_k": {"100 K": 0.401, "150 K": 0.602, "200 K": 0.756, "250 K": 0.875, "300 K": 0.966, "400 K": 1.1, "500 K": 1.18, "600 K": 1.23}}, "dielectric_response": {"method": "Perturbation theory in r²SCAN+rVV10 by our DFT code, on a shifted 2×2×2 mesh, with the ions' part from the harmonic modes at Γ. One soft mode can dominate that part in a cell.", "known_error": "These weren't themselves checked against measurements. In 356 oxide cells both constants were a median 2% above those of a method in VASP, whose static constant erred by about 25% against measured oxides. That one was 1.6 to 1.8 times too high for five of nine films with much La or Zr, and only 0.4 to 0.6 of the four highest measured constants, those of Nb₂O₅, SrTa₂O₆, LaLuO₃ and a bismuth borate.", "electronic_dielectric_constant": 2.75, "static_dielectric_constant": 4.95, "mean_born_charges_e": {"B": 2.11, "N": -2.02, "O": -1.73, "Si": 3.3}}, "notes_on_the_results": {"caution": ["In this cell, as last relaxed in r²SCAN+rVV10 by our DFT code, boron has only two neighbours within 2 Å at 1 of 15 sites. The learned potential's fast quench often leaves such atoms, which a real glass needn't have. In r²SCAN+rVV10, cells with them typically have a harmonic mode at 1,800 to 2,100 cm⁻¹, which cells without them lack."]}, "run_times": ["r²SCAN+rVV10 relaxation, perturbation theory with a field and Allen–Feldman sums in our DFT code (97 atoms): 347 s on 16 vCPUs (AMD EPYC)."]}